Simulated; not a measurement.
{"formula": "Rh2TaGe", "space_group": "Cmcm", "property": "orbital make-up of the electronic states", "method": {"name": "r²SCAN, with Löwdin's projections of the states", "program": "our DFT code", "known_error": "In our tests on 61 crystals, our DFT code and VASP agreed within 0.05 eV on a centre and 1 point on a share nine times in ten, but another choice of orbitals often changes a share by 10 to 60% of itself, and typically moves a centre by 0.1 eV, or by 0.3 for an early metal's d and 0.7 for a metal's p."}, "notes": ["Our DFT code projects the states on free atoms' orbitals, made orthogonal by Löwdin's method, and our own script averages over energy, so counts and shares are approximate.", "A shell's centre is the mean energy of the middle 80% of its filled states, over all its element's atoms, and its marks are the means around their 10% and 90% points. Its count includes its share of the bonds, so a formally empty shell has one too.", "Energies are from the Fermi level, and states are counted down to −12 eV, or −17 for Ta 5d, Ge 4s and Ge 4p. A shell may have gaps between its marks, so its centre is a mean and needn't be a level. Weight in a distant band can pull a mark far out, and the centre too.", "Densities of states are of both spins, and are converged to about 5%, except beside narrow peaks and in dips. Those at the Fermi level are averaged over about 0.1 eV, so beside a steep edge they take in its tail.", "The rest of the states lies in shells that aren't named, such as most elements' outer s, or in no orbital, as between the atoms. Most metals' empty p shells aren't projected on, so their neighbours' counts and shares take in part of that weight.", "These states are calculated without spin–orbit coupling, which would split Ta 5d."], "values": {"filled_shells": {"Rh 4d": {"electrons_per_atom": 8.3, "centre_eV": -3.34, "lower_mark_eV": -5.5, "upper_mark_eV": -1.3}, "Ta 5d": {"electrons_per_atom": 3.7, "centre_eV": -3.31, "lower_mark_eV": -6.0, "upper_mark_eV": -0.9}, "Ge 4s": {"electrons_per_atom": 1.3, "centre_eV": -10.09, "lower_mark_eV": -11.4, "upper_mark_eV": -4.1}, "Ge 4p": {"electrons_per_atom": 2.9, "centre_eV": -4.6, "lower_mark_eV": -6.7, "upper_mark_eV": -1.3}}, "states_at_the_fermi_level_per_eV_per_atom": 0.33, "mean_states_per_eV_per_atom_in_ranges_from_the_fermi_level": {"−1.5 to 0 eV": 0.6, "−0.3 to 0 eV": 0.3, "0 to 0.3 eV": 0.5, "0 to 1.5 eV": 0.72}, "shares_at_the_fermi_level_percent": {"Rh 4d": 44, "Ta 5d": 33, "Ge 4p": 15, "Ge 4s": 2, "the rest": 6}, "states_at_the_fermi_level_per_eV_per_atom_of_its_element": {"Rh 4d": 0.29, "Ta 5d": 0.43, "Ge 4s": 0.021, "Ge 4p": 0.19}}, "structure": {"cell": {"a": 3.402, "b": 10.249, "c": 6.97}, "sites": [["Rh", "8f", 0, 0.1268, 0.0501], ["Ta", "4c", 0, 0.4673, 0.25], ["Ge", "4c", 0, 0.7453, 0.25]], "relaxed_in": "r²SCAN", "starting_structure": "a calculated one from the Alexandria database"}, "ground_state": {"method": "r²SCAN", "program": "our DFT code", "energy_above_hull_meV_per_atom": 69, "magnetic_order": "none"}, "notes_on_the_results": {"notes": ["Within 1.5 eV of the Fermi level the density of states, per eV and atom and averaged over about 0.1 eV, is highest (0.96) at −1.25 eV. Within 1.5 eV of the Fermi level it is lowest (0.30) at −0.20 eV."]}, "run_times": {"this_property": ["Our DFT code, r²SCAN single point with density of states (8 atoms, 605 k-points, 4,000-point k-mesh for the density of states): 18 s on 16 vCPUs (AMD EPYC)."]}}